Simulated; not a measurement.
{"formula": "LiCuNiF6", "space_group": "P4_2nm", "property": "relaxed structure and formation energy", "method": {"name": "r²SCAN+U (U = 3 eV on Cu and 2.4 eV on Ni)", "program": "dft", "known_error": "On oxides, oxysalts and halides of mono- and divalent Cu in our tests, each left out of the fit of its elements' energies, it missed measured formation enthalpies by 0.02 eV per atom on average. Its competing phases and elements may have used any of our builds. Put on one zero, their energies agreed within 0.13 meV per atom in nine of ten, but about one magnetic run in fifty ended in another state."}, "notes": ["A learned potential took the relaxation's first steps, and DFT finished it. No distortion of lower symmetry was looked for, except any that an order of spins or orbitals brings, so the crystal may be unstable against one.", "The hull is built from a list of measured and predicted phases of these elements, in the same method. Most of those were relaxed by a learned potential and then loosely by DFT, which in a few left the potential's cell as it was.", "The energies of the metals with a U, and of O₂, F₂ and Cl₂, each have a shift that is fitted to measured formation enthalpies.", "In our tests on fluorides of Cr and Co, the method favoured the metal's higher valence by about 0.2 eV per metal atom, which bears on the energy above the hull.", "A label such as F1 counts that element's sites, in the structure's order.", "The formation energy is relative to bcc Li, Cu's fitted energy, Ni's fitted energy and F₂'s fitted energy.", "Our list of phases has no other structure of this formula, so none was compared.", "In our tests on five chlorides and bromides, the gap in r²SCAN with a U was up to 1.5 eV too narrow. We have tested no fluoride, whose gap may be several eV too narrow.", "r²SCAN+U can choose the wrong magnetic order, or give one to a crystal that really has none.", "Where Cu is beyond divalent, the gap and the moments can be false: r²SCAN with a U gave both to LaCuO₃, whose films are paramagnetic metals (Wang et al., arXiv:2504.07369, 2025)."], "structure": {"cell": {"a": 4.58, "c": 8.936}, "sites": [["Li", "2a", 0, 0, 0], ["Cu", "2a", 0, 0, 0.3329], ["Ni", "2a", 0, 0, 0.6693], ["F", "4c", 0.1922, 0.1922, 0.4942], ["F", "4c", 0.195, 0.195, 0.1748], ["F", "4c", 0.2069, 0.2069, 0.8318]], "relaxed_in": "r²SCAN+U (U = 3 eV on Cu and 2.4 eV on Ni)", "before_relaxation": {"source": "a calculated one from the Alexandria database", "space_group": "P4_2nm", "cell": {"a": 4.649, "c": 9.107}, "sites": [["Li", "2a", 0, 0, 0], ["Cu", "2a", 0, 0, 0.3323], ["Ni", "2a", 0, 0, 0.6691], ["F", "4c", 0.1919, 0.1919, 0.4939], ["F", "4c", 0.193, 0.193, 0.1714], ["F", "4c", 0.2057, 0.2057, 0.8343]]}}, "values": {"formation_energy_eV_per_atom": -2.222, "energy_above_hull_meV_per_atom": 0, "band_gap_eV": 1.3, "gap_is_direct": false, "least_direct_gap_eV": 1.42, "density_g_per_cm3": 4.31, "volume_Å3_per_atom": 10.42, "magnetic_order": "ferrimagnetic", "kind_of_order_is_decided_in_this_method": true, "net_moment_μB_per_formula_unit": 0.0, "dimensions_of_bonding": 3, "is_polar": true, "nearest_neighbours_Å": {"Cu–F": 1.9, "Ni–F": 1.98, "Li–F": 1.99}, "neighbours": {"Li": "6 F (2 at 1.99 and 4 at 2.01 Å) [LiF₆ octahedron, angles 78 to 99°]", "Cu": "6 F at 1.90 Å [CuF₆ octahedron, angles 82 to 97°]", "Ni": "6 F (4 at 1.98 and 2 at 2.00 Å) [NiF₆ octahedron, angles 77 to 99°]", "F1": "1 Cu at 1.90 Å, 1 Li at 1.99 Å and 1 Ni at 2.00 Å", "F2": "1 Cu at 1.90 Å, 1 Ni at 1.98 Å and 1 Li at 2.01 Å", "F3": "1 Cu at 1.90 Å, 1 Ni at 1.98 Å and 1 Li at 2.01 Å"}, "shortest_distances_of_other_pairs_Å": {"Li–Ni": 2.95, "Li–Cu": 2.98, "Cu–Ni": 3.01}, "lowest_mixture_of_other_formulas": [{"formula": "LiCu2F6", "space_group": "Cmmm", "share_of_atoms": 0.5, "formation_energy_eV_per_atom": -2.062, "structure_is_from": "the Materials Project"}, {"formula": "NiF2", "space_group": "P4_2/mnm", "share_of_atoms": 0.25, "formation_energy_eV_per_atom": -2.309, "structure_is_from": "the Materials Project"}, {"formula": "Li2NiF6", "space_group": "P321", "share_of_atoms": 0.25, "formation_energy_eV_per_atom": -2.357, "structure_is_by_analogy": true}], "energy_above_that_mixture_meV_per_atom": -24}, "notes_on_the_results": {"notes": ["Through its 6 F, Li shares edges with 1 Cu and 1 Ni, and corners with 4 Cu and 4 Ni. Through its 6 F, Cu shares edges with 1 Li and 1 Ni, and corners with 4 Li and 4 Ni. Through its 6 F, Ni shares edges with 1 Li and 1 Cu, and corners with 4 Li and 4 Cu.", "The relaxed crystal is itself among the listed phases, one from Alexandria.", "Occupations of the d shells' natural orbitals, out of 1 for each spin, with U = 3 eV on Cu and 2.4 eV on Ni: Cu, majority 0.99 × 5 and minority 0.99 × 3, 0.43 × 2; Ni, majority 1.00 × 2, 0.99, 0.98, 0.97 and minority 1.00 × 3, 0.11 × 2.", "The band gap runs from the top of the valence bands at A in the spin of the positive moments to the bottom of the conduction bands at A in the other. The least direct gap within one spin lies at A."]}, "run_times": {"relaxation_and_ground_state": ["The learned potential PET-OMat, first guess at the structure, which DFT may not use (18 atoms): 15 s on 4 vCPUs (AMD EPYC).", "r²SCAN+U single point, 15 runs: from 13 s (18 atoms, 75 k-points, light settings) to 92 s (18 atoms, 192 k-points, spin-polarised) on 4 vCPUs (Intel Xeon), summing to 7.7 min.", "r²SCAN+U single point, 5 runs (36 atoms, 32 k-points, spin-polarised, light settings): 17 to 34 s each on 16 vCPUs, summing to 2.0 min.", "r²SCAN+U relaxation, 3 runs (18 atoms, 75 k-points, spin-polarised): from 13 s to 23 s (both of those: 6 steps) on 16 vCPUs, summing to 57 s.", "r²SCAN+U relaxation, 2 runs (18 atoms): 23 s (100 k-points, 2 steps) and 31 s (75 k-points, 8 steps) on 4 vCPUs (Intel Xeon).", "r²SCAN+U single point with band energies, 2 runs (18 atoms, 192 k-points, spin-polarised): 33 s (bands at 11 k-points) and 36 s (bands at 59 k-points) on 16 vCPUs (Intel Xeon).", "Together these used 1.7 vCPU-hours."]}}